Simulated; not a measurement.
{"formula": "KMn5Se8", "space_group": "C2/m", "property": "Bader charges", "method": {"name": "r²SCAN, with Bader's analysis of the density", "program": "our DFT code", "known_error": "In our tests on over 100 crystals, our DFT code's and VASP's mean charges of an element differed by 0.01 e in the median, and by about 0.3 e at most, in perchlorates, where our DFT code's match a calculation with all the electrons."}, "notes": ["Sites are numbered by element in the order of the structure's list, and are given only where an element's atoms differ by 0.05 e or more.", "A Bader charge is not an oxidation state: in a salt it's usually smaller, and in an alloy it also counts how the atoms share the space.", "Our own script averages the atoms' charges, and gives any maximum of the density on a bond between two like atoms of a non-metal or metalloid to those atoms.", "Electrons between the atoms, as in an electride, count as an atom's unless the density has a maximum there.", "The remaining notes are on the crystal's structure and ground state.", "Without a U, r²SCAN can turn an insulating sulfide or selenide with moments into a metal, as r²SCAN did GaV₄S₈ in our tests, though most such metals had no gap in HSE06 either.", "r²SCAN can give a metal moments that are too large, or that the real one lacks, and can choose the wrong order.", "r²SCAN's large moments on Mn made several metals' volumes over 5% too large in our tests."], "values": {"mean_charges_e": {"K": 0.84, "Mn": 1.19, "Se": -0.85}, "charges_of_unlike_sites_e": {"Se1": -0.81, "Se2": -0.88, "Se3": -0.84, "Se4": -0.87}, "mean_basin_volumes_Å3": {"K": 22.7, "Mn": 11.2, "Se": 29.3}}, "structure": {"cell": {"a": 19.059, "b": 3.755, "c": 9.045, "beta": 104.51}, "sites": [["K", "2a", 0, 0, 0], ["Mn", "2d", 0, 0.5, 0.5], ["Mn", "4i", 0.1567, 0, 0.4721], ["Mn", "4i", 0.205, 0, 0.8403], ["Se", "4i", 0.0731, 0, 0.6573], ["Se", "4i", 0.2631, 0, 0.3443], ["Se", "4i", 0.3336, 0, 0.0075], ["Se", "4i", 0.4183, 0, 0.6813]], "relaxed_in": "r²SCAN", "starting_structure": "a calculated one from the Alexandria database"}, "ground_state": {"method": "r²SCAN", "program": "our DFT code", "energy_above_hull_meV_per_atom": 16, "magnetic_order": "ferromagnetic"}, "run_times": {"this_property": ["Our DFT code, r²SCAN single point with Bader charges (14 atoms, 360 k-points, spin-polarised): 55 s on 16 vCPUs (AMD EPYC)."]}}